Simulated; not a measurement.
{"formula": "Pd5SiSb", "space_group": "P4/mmm", "property": "optical response and colour of a metal", "method": {"name": "r²SCAN", "program": "dft", "known_error": "In our tests on 21 metals, its reflectance near 633 nm missed the measured one by 4 percentage points in the median, but by 19 to 28 in copper, TiN and AuAl₂, and in an earlier test by 38 in VN."}, "notes": ["The spectrum is that of independent particles, without local fields or spin–orbit coupling. The free electrons' damping isn't calculated, but taken as 0.1 eV. The transitions between bands are smeared by 0.1 eV, and their lifetimes, which would smooth peaks and dips, are left out.", "A reflectance is a flat surface's at normal incidence, and the colour is that of its mirror reflection in daylight. They and ε are means over polarisations. The film is free-standing and has that mean ε, and the sunlight is AM1.5G. The sphere is far smaller than the wavelength, and a value for a range is a mean over photon energy.", "The lowest plasmon is taken as the first energy at which ε₁ rises through zero with an ε₂ under 2, or under 5 if that zero is sharp. The strongest peak of energy loss can lie far higher. Over 8 eV ε₁ often grazes zero, so the plasmon can be many eV wide, and another zero could have counted. Its energy hasn't been tested against measurement."], "structure": {"cell": {"a": 3.979, "c": 6.982}, "sites": [["Pd", "1a", 0, 0, 0], ["Pd", "4i", 0, 0.5, 0.2974], ["Si", "1b", 0, 0, 0.5], ["Sb", "1c", 0.5, 0.5, 0]], "relaxed_in": "r²SCAN", "starting_structure": "a calculated one from the Alexandria database"}, "values": {"unscreened_plasma_energy_of_free_electrons_eV": 4.4, "least_unscreened_plasma_energy_over_polarisations_eV": 4.28, "polarisation_of_plasmon_and_onset": "none, as they are those of the mean ε", "lowest_plasmon_eV": 16.17, "interband_onset_eV": null, "reflectance_percent": {"450 nm": 52, "550 nm": 52, "633 nm": 59, "650 nm": 60}, "permittivity_at_633_nm": {"ε1": -5.9, "ε2": 18}, "interband_ε2": {"0.5 eV": 67, "0.75 eV": 60, "1 eV": 44, "1.25 eV": 30, "1.5 eV": 25, "2 eV": 17, "3 eV": 12, "5 eV": 6.4}, "plasmonic_quality_−ε1/ε2_at_633_nm": 0.33, "colour_CIELAB": {"L*": 78, "a*": 4, "b*": 1, "C*": 4}, "sunlight_absorbed_by_an_opaque_piece_percent": 39, "daylight_through_a_10_nm_film_percent": 28, "width_of_hyperbolic_range_eV": 0.0, "absorption_of_a_small_sphere_in_water_um2_per_um3": {"400 to 700 nm": 18, "700 to 1350 nm": 4.9}, "mean_interband_ε2_from_800_to_2500_nm": 45}, "ground_state": {"method": "r²SCAN", "program": "dft", "energy_above_hull_meV_per_atom": 3, "magnetic_order": "none"}, "notes_on_the_results": {"notes": ["The free electrons' plasma energy is 4.40 eV (4.5 across c and 4.3 along c). The mean ε₁ first rises through zero at 4.32 eV, but with an ε₂ of 6.6 that is too damped to count as a plasmon. The lowest zero that is sharp, or has little loss, is the plasmon at 16.17 eV.", "Up to 8 eV, the mean ε₂ of the transitions between bands has a local peak of 72 at 0.6 eV. It is already over 1 at 0.3 eV, the lowest energy that is looked at, so no onset is given. A clear window, in which it stays under 1 just above the plasmon, is looked for only where the plasmon lies under 5 eV.", "The absorption of a small sphere of it in water has no strong, clear peak between 0.5 and 5 eV, but rises to 66 μm² per μm³ by 5 eV. The sphere's plasmon needs ε₁ near −3.5 and a small ε₂.", "From 5.98 eV to 7.64 eV, ε₁ is negative for one polarisation and positive for another, and that is the widest of several such stretches. But to count as hyperbolic it has to be larger in size than ε₂ in both, and no such range is 0.05 eV wide. Within that stretch it comes nearest at 7.12 eV, where ε is 0.44 + 4.7i across c and −0.54 + 4.4i along c."]}, "run_times": {"this_property": ["r²SCAN single point with independent-particle optics (7 atoms, 512 k-points, 59 empty bands, k·p interpolation between the k-points): 8.4 min on 4 vCPUs (AMD EPYC)."]}}